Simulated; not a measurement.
{"formula": "ZnPdRh2O6", "space_group": "Cmmm", "property": "orbital make-up of the electronic states", "method": {"name": "r²SCAN, with Löwdin's projections of the states", "program": "our DFT code", "known_error": "In our tests on 61 crystals, our DFT code and VASP agreed within 0.05 eV on a centre and 1 point on a share nine times in ten, but another choice of orbitals often changes a share by 10 to 60% of itself, and typically moves a centre by 0.1 eV, or by 0.3 for an early metal's d and 0.7 for a metal's p."}, "notes": ["Our DFT code projects the states on free atoms' orbitals, made orthogonal by Löwdin's method, and our own script averages over energy, so counts and shares are approximate.", "A shell's centre is the mean energy of the middle 80% of its filled states, over all its element's atoms, and its marks are the means around their 10% and 90% points. Its count includes its share of the bonds, so a formally empty shell has one too.", "What a shell has below the lowest energy that is counted, as in the 2s bands of N, O and F, is left out, so its count can be short.", "In our tests against measurement (in arXiv:1505.05245 and arXiv:2007.11150), r²SCAN put the d states of Zn and Cd 1.6 to 3.2 eV too high.", "Energies are from the Fermi level, and states are counted down to −12 eV, or −17 for Zn 3d. A shell may have gaps between its marks, so its centre is a mean and needn't be a level. Weight in a distant band can pull a mark far out, and the centre too.", "Densities of states are of both spins, and are converged to about 5%, except beside narrow peaks and in dips. Those at the Fermi level are averaged over about 0.1 eV, so beside a steep edge they take in its tail.", "The rest of the states lies in shells that aren't named, such as most elements' outer s, or in no orbital, as between the atoms. Most metals' empty p shells aren't projected on, so their neighbours' counts and shares take in part of that weight.", "The remaining notes are on the crystal's structure and ground state.", "Without a U, r²SCAN can turn an insulating oxide or halide with moments into a metal.", "r²SCAN can give a metal moments that are too large, or that the real one lacks, and can choose the wrong order."], "caution": "The crystal's structure or ground state is in some doubt; see the notes after the results.", "values": {"filled_shells": {"Zn 3d": {"electrons_per_atom": 9.9, "centre_eV": -5.62, "lower_mark_eV": -6.4, "upper_mark_eV": -4.2}, "Pd 4d": {"electrons_per_atom": 8.3, "centre_eV": -2.92, "lower_mark_eV": -6.7, "upper_mark_eV": -0.8}, "Rh 4d": {"electrons_per_atom": 7.0, "centre_eV": -3.0, "lower_mark_eV": -6.9, "upper_mark_eV": -0.5}, "O 2p": {"electrons_per_atom": 4.9, "centre_eV": -4.23, "lower_mark_eV": -7.0, "upper_mark_eV": -1.1}}, "states_at_the_fermi_level_per_eV_per_atom": 0.51, "mean_states_per_eV_per_atom_in_ranges_from_the_fermi_level": {"−1.5 to 0 eV": 0.82, "−0.3 to 0 eV": 0.41, "0 to 0.3 eV": 0.52, "0 to 1.5 eV": 0.13}, "shares_at_the_fermi_level_percent": {"Rh 4d": 48, "O 2p": 37, "Pd 4d": 10, "Zn 3d": 1, "the rest": 5}, "states_at_the_fermi_level_per_eV_per_atom_of_its_element": {"Zn 3d": 0.027, "Pd 4d": 0.5, "Rh 4d": 1.2, "O 2p": 0.32}}, "structure": {"cell": {"a": 7.139, "b": 9.954, "c": 3.087}, "sites": [["Zn", "2a", 0, 0, 0], ["Pd", "2b", 0.5, 0, 0], ["Rh", "4f", 0.25, 0.25, 0.5], ["O", "4j", 0, 0.1491, 0.5], ["O", "8p", 0.1972, 0.3666, 0]], "relaxed_in": "r²SCAN", "starting_structure": "a calculated one from the Open Quantum Materials Database"}, "ground_state": {"method": "r²SCAN", "program": "our DFT code", "energy_above_hull_meV_per_atom": 72, "magnetic_order": "ferromagnetic"}, "notes_on_the_results": {"notes": ["Within 1.5 eV of the Fermi level the density of states, per eV and atom and averaged over about 0.1 eV, is highest (1.19) at −0.60 eV. Unaveraged, it is under 0.002, as in a gap or a very light band, from about +0.68 to +1.48 eV.", "The remaining notes are on the crystal's structure and ground state.", "The ground state leaves out spin–orbit coupling, which is strong on Rh, and can change or remove the moments, and with them the order and any gap."]}, "run_times": {"this_property": ["Our DFT code, r²SCAN single point with density of states (10 atoms, 432 k-points, 3,024-point k-mesh for the density of states, spin-polarised): 45 s on 16 vCPUs (AMD EPYC)."]}}